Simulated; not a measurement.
{"formula": "Na3UV2S6", "space_group": "C2/m", "property": "magnetic ground state among collinear orders", "method": {"name": "r²SCAN", "program": "dft", "known_error": "On compounds of Ce, Yb and the actinides in our tests, it told rightly whether a magnet has a net moment or is an antiferromagnet in 29 of 41, and gave moments to 30 of 43 that have no magnetic order. Its competing phases and elements may have used any of our builds. Put on one zero, their energies agreed within 0.13 meV per atom in nine of ten, but about one magnetic run in fifty ended in another state."}, "notes": ["The moments are spins alone, and a site's is that within a sphere whose radius is about 0.4 of its atom's shortest bond.", "A label such as S1 counts that element's sites, in the structure's order.", "The values with spin–orbit coupling rest on a further run, with no atom moved and the spins started along c. All the others leave it out. A small change in an actinide's spin doesn't show that the coupling matters little.", "A partly filled 5f shell has several states in r²SCAN, and a calculation can end in one that is up to 0.1 eV per atom above the lowest, with another gap and another ranking of the magnetic orders.", "The moments on uranium are the spins alone, without the orbital moment, which opposes the spin and is usually as large or larger. The real moments on uranium, and their order, may be quite different, or they may vanish.", "r²SCAN puts the filled 5f levels of uranium too high and the empty ones too low, so the real gap may be much wider than r²SCAN's."], "caution": "Some of these results are doubtful; see the notes after them.", "structure": {"cell": {"a": 6.437, "b": 11.147, "c": 6.951, "beta": 108.06}, "sites": [["Na", "2a", 0, 0, 0], ["Na", "4g", 0, 0.3354, 0], ["U", "2d", 0, 0.5, 0.5], ["V", "4h", 0, 0.1668, 0.5], ["S", "4i", 0.2213, 0, 0.7153], ["S", "8j", 0.2471, 0.3247, 0.7149]], "relaxed_in": "r²SCAN", "starting_structure": "a calculated one from the Alexandria database"}, "values": {"magnetic_order": "ferromagnetic", "kind_of_order_is_decided_in_this_method": false, "net_moment_μB_per_formula_unit": 7.0, "magnetisation_T": 0.34, "site_moments_μB": {"U": 1.76, "V": 2.22, "S1": -0.06, "S2": -0.06}, "with_spin_orbit": {"sizes_of_spin_moments_μB": {"U": 1.62, "V": 2.23}, "net_spin_moment_μB_per_formula_unit": 6.91}, "without_it_on_the_same_k_points": {"sizes_of_spin_moments_μB": {"U": 1.76, "V": 2.22}, "net_spin_moment_μB_per_formula_unit": 7.0}, "list_of_orders": [{"order": "parallel spins", "energy_meV_per_magnetic_atom": 0}, {"order": "spins opposed in none of the U–V pairs at 3.72 Å, all at 6.95 Å and all of the V–V pairs at 6.95 Å", "energy_meV_per_magnetic_atom": 0.2}, {"order": "spins opposed in none of the U–V pairs at 3.72 Å, half at 6.95 Å and half of the V–V pairs at 6.95 Å", "energy_meV_per_magnetic_atom": 0.3}, {"order": "spins opposed in all of the U–V pairs at 3.72 Å, none at 6.95 Å and all of the V–V pairs at 6.95 Å (0.6 μB on U)", "energy_meV_per_magnetic_atom": 128}]}, "ground_state": {"method": "r²SCAN", "program": "dft", "energy_above_hull_meV_per_atom": 0}, "notes_on_the_results": {"notes": ["By their coarse meshes of k-points, the list's energies can be several meV off.", "The magnetic order is undecided, since the lowest states are too close to rank with confidence. One of them has opposed spins and no net moment, and the values are for another.", "This is the lowest state found from 17 collinear starts. The list's distances and energies, per U or V atom, are from rougher runs with fewer k-points, on the structure relaxed from parallel spins. With the full k-points, and relaxed only where that promised a gain, the best other state of short period lies 0.2 meV per U or V atom higher. An order that turns over less often, as with two layers up and two down, or unevenly, as with one spin in four, lies closer to parallel spins, at +0.1 meV per U or V atom with the full k-points, but isn't counted as the best other state. The list leaves out further states, from +30 up."]}}